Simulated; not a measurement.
{"material": "amorphous La₀.₉Tm₀.₁O₁.₅ on AlGaAs₂", "family": "amorphous insulators on silicon, germanium and other cubic channels", "design": {"channel": "AlGaAs2", "host": "La", "guest": "Tm", "share": 0.1, "nitrogen": 0}, "what": "one periodic stack of amorphous La₀.₉Tm₀.₁O₁.₅ and AlGaAs₂(001), with two interfaces", "formula": "Al24Ga24La43Tm5As40O84", "method": "A stack is periodic, with two abrupt interfaces on AlGaAs₂(001), and has no native oxide, interlayer, hydrogen or fixed charge. Both of the channel's faces end in Al and Ga. The insulator has just enough extra anions to take the electrons of the faces' cut bonds. The channel is an unstrained, ordered cell of eight atoms, and not a random alloy. The insulator was melted and quenched between the faces by the learned potential PET-MAD, with every mass set to 25 u, under restraints that keep the channel whole, its back bonds free of anions, the anions apart and the film unpolarised. Then r²SCAN relaxed it for up to about eight steps at one k-point, with the channel's inner planes held, and lined up the two sides by the potentials at their atoms. The insulator's edges are medians over 6 cells of the glass alone, which PET-MAD quenched and r²SCAN relaxed. They are from PBE0 with 1/ε∞ of exact exchange, in one snapshot of PET-MAD's zero-point and 300 K vibrations. The channel's edges are HSE06's at r²SCAN's lattice, with the valence edge raised as spin–orbit coupling raises r²SCAN's. The code is our DFT code, but for the channel's lattice and spin–orbit shift and the glass's ε∞, which are VASP's.", "check_against_measurements": {"summary": "This method failed its check, against internal photoemission from one group on 12 channels and photoemission from seven groups on silicon. Between channels, a change in the insulator's conduction edge over the channel's valence edge was 0.68 eV off (root mean square), where 0.5 was allowed and predicting no change gives 0.70. A change of insulator was 0.69 eV off for electrons, against 0.64, and 0.87 for holes, against 0.92. Without silica, both were about twice as far off as predicting no change. Against internal photoemission, the conduction edges of insulators other than silica lay 0.5 eV too low on silicon, on average, and 0.5 eV too high on germanium. Barriers for holes were 0.7 eV too high on average, and Al₂O₃'s and HfO₂'s on silicon 0.9 to 2.3 eV too high. Nine of the alloy channels weren't compared, SiGe among them. The channel's gap, which the barrier for electrons subtracts, is unchecked, as are the density, the permittivity and the bonds.", "properties": {}}, "known_limit": "Where our DFT code holds a lanthanide's 4f shell in the core, it uses pslibrary's PAW files with an added f projector. That projector was set by agreement with VASP, so a repeat in VASP isn't wholly independent.", "caveats": ["The potential feels no long-range field, and it sets where the ions near the interface end up, and so the interface's dipole. Melting eight pairs again in r²SCAN moved their mean barriers by up to 0.7 eV, and the standard errors leave that out.", "A stack has a gap if r²SCAN gives it over 0.3 eV at its one k-point. The others are averaged in, and the mean is unsound if they are the majority.", "The learned potential treated Tm as Lu. DFT has Tm with its 4f shell in the core, so the edges leave out any 4f levels.", "By our own rule, a cell is partly crystallised if its cations' strongest Bragg peak is over half a perfect crystal's. Glassy ones have 0.15 to 0.4 of it, and some lie between.", "The hybrid's gaps of these glasses can miss those of real films by about 2 eV either way. Silica's is 9.9 eV against a measured 8.9 (Afanas'ev and Stesmans, 2000)."], "this_stack": {"electron_barrier_ev": 0.733, "hole_barrier_ev": 2.611, "r2scan_gap_at_one_k_point_ev": 1.865}, "mean_of_all_stacks": {"electron_barrier_ev": 1.108, "hole_barrier_ev": 2.237, "percent_with_a_gap": 100.0}, "partly_crystallised": false, "strongest_bragg_peak_of_the_cations": 0.358, "mean_atom_of_the_channel_faces": {"bonds_to_insulator_anions": 2.062, "bonds_to_insulator_cations": 0.0, "bonds_along_the_face": 0.0, "share_with_under_four_bonds": 0.0}, "largest_force_left_ev_angstrom": 0.223, "quench_ps": 13.8, "structure_from_learned_potential": {"lattice_angstrom": [[11.347, 0.0, 0.0], [0.0, 11.347, 0.0], [0.0, 0.0, 33.788]], "sites_fractional": [["Al", 0.9952, 0.9853, 0.4233], ["Ga", 0.2661, 0.2665, 0.4186], ["Al", 0.0856, 0.5245, 0.4543], ["Ga", 0.2184, 0.7444, 0.4192], ["Al", 0.5382, 0.0228, 0.4218], ["Ga", 0.7594, 0.213, 0.4099], ["Al", 0.5013, 0.4646, 0.4106], ["Ga", 0.7902, 0.7833, 0.4259], ["As", 0.1176, 0.3883, 0.3868], ["As", 0.3778, 0.1169, 0.3813], ["As", 0.1198, 0.8768, 0.376], ["As", 0.3772, 0.6261, 0.3802], ["As", 0.6468, 0.364, 0.3731], ["As", 0.8953, 0.1078, 0.3718], ["As", 0.6314, 0.8733, 0.3796], ["As", 0.8856, 0.6202, 0.3868], ["Al", 0.0063, 0.2587, 0.3371], ["Ga", 0.2504, 0.9998, 0.3363], ["Al", 0.9926, 0.7428, 0.3381], ["Ga", 0.2461, 0.498, 0.3381], ["Al", 0.4995, 0.2461, 0.3363], ["Ga", 0.7503, 0.9964, 0.3342], ["Al", 0.5018, 0.7519, 0.3366], ["Ga", 0.7617, 0.5155, 0.3373], ["As", 0.1246, 0.125, 0.2939], ["As", 0.3754, 0.375, 0.2939], ["As", 0.1246, 0.625, 0.2939], ["As", 0.3754, 0.875, 0.2939], ["As", 0.6246, 0.125, 0.2939], ["As", 0.8754, 0.375, 0.2939], ["As", 0.6246, 0.625, 0.2939], ["As", 0.8754, 0.875, 0.2939], ["Al", 0.0, 0.0, 0.2519], ["Ga", 0.25, 0.25, 0.2519], ["Al", 0.0, 0.5, 0.2519], ["Ga", 0.25, 0.75, 0.2519], ["Al", 0.5, 0.0, 0.2519], ["Ga", 0.75, 0.25, 0.2519], ["Al", 0.5, 0.5, 0.2519], ["Ga", 0.75, 0.75, 0.2519], ["As", 0.1246, 0.375, 0.2099], ["As", 0.3754, 0.125, 0.2099], ["As", 0.1246, 0.875, 0.2099], ["As", 0.3754, 0.625, 0.2099], ["As", 0.6246, 0.375, 0.2099], ["As", 0.8754, 0.125, 0.2099], ["As", 0.6246, 0.875, 0.2099], ["As", 0.8754, 0.625, 0.2099], ["Al", 0.0, 0.25, 0.1679], ["Ga", 0.25, 0.0, 0.1679], ["Al", 0.0, 0.75, 0.1679], ["Ga", 0.25, 0.5, 0.1679], ["Al", 0.5, 0.25, 0.1679], ["Ga", 0.75, 0.0, 0.1679], ["Al", 0.5, 0.75, 0.1679], ["Ga", 0.75, 0.5, 0.1679], ["As", 0.1246, 0.125, 0.1259], ["As", 0.3754, 0.375, 0.1259], ["As", 0.1246, 0.625, 0.1259], ["As", 0.3754, 0.875, 0.1259], ["As", 0.6246, 0.125, 0.1259], ["As", 0.8754, 0.375, 0.1259], ["As", 0.6246, 0.625, 0.1259], ["As", 0.8754, 0.875, 0.1259], ["Al", 0.0013, 0.9967, 0.0832], ["Ga", 0.2449, 0.2571, 0.0847], ["Al", 0.9958, 0.5032, 0.0832], ["Ga", 0.2551, 0.7466, 0.0824], ["Al", 0.4966, 0.0014, 0.0835], ["Ga", 0.7499, 0.2504, 0.0847], ["Al", 0.4937, 0.502, 0.0821], ["Ga", 0.7496, 0.7516, 0.084], ["As", 0.1156, 0.3764, 0.0404], ["As", 0.3732, 0.1381, 0.0436], ["As", 0.1308, 0.8716, 0.0409], ["As", 0.3693, 0.6211, 0.0339], ["As", 0.6242, 0.3742, 0.0429], ["As", 0.8728, 0.1237, 0.042], ["As", 0.6162, 0.8669, 0.0415], ["As", 0.8805, 0.6372, 0.0395], ["Al", 0.0148, 0.2245, 0.9993], ["Ga", 0.2394, 0.0184, 0.0035], ["Al", 0.0234, 0.7493, 0.9937], ["Ga", 0.2081, 0.5224, 0.9939], ["Al", 0.5173, 0.2394, 0.9991], ["Ga", 0.7245, 0.019, 0.0046], ["Al", 0.5301, 0.7144, 0.9941], ["Ga", 0.7437, 0.5082, 0.005], ["O", 0.7292, 0.7311, 0.7681], ["O", 0.9816, 0.2632, 0.9508], ["O", 0.5235, 0.1018, 0.8008], ["O", 0.6259, 0.6488, 0.6047], ["O", 0.1497, 0.6284, 0.5772], ["O", 0.765, 0.83, 0.6588], ["O", 0.7327, 0.2551, 0.7754], ["La", 0.9171, 0.694, 0.6413], ["La", 0.1635, 0.3656, 0.8343], ["O", 0.5585, 0.342, 0.7114], ["La", 0.6056, 0.4394, 0.9238], ["O", 0.2829, 0.9206, 0.6424], ["La", 0.4548, 0.5444, 0.5897], ["O", 0.6368, 0.3184, 0.8674], ["O", 0.3794, 0.1047, 0.54], ["O", 0.0532, 0.3223, 0.5386], ["La", 0.1313, 0.7977, 0.7483], ["O", 0.9045, 0.7203, 0.5709], ["O", 0.5692, 0.5745, 0.8751], ["La", 0.0189, 0.0313, 0.823], ["La", 0.7193, 0.723, 0.5447], ["La", 0.3496, 0.5485, 0.7133], ["La", 0.2291, 0.7212, 0.6321], ["La", 0.9839, 0.9166, 0.5595], ["O", 0.7755, 0.0936, 0.6999], ["O", 0.3385, 0.5157, 0.6448], ["O", 0.1941, 0.5222, 0.4929], ["La", 0.2089, 0.1689, 0.7462], ["O", 0.607, 0.1217, 0.9876], ["O", 0.3211, 0.0302, 0.9564], ["O", 0.0509, 0.8393, 0.6289], ["O", 0.7033, 0.2406, 0.528], ["O", 0.7284, 0.5819, 0.6876], ["O", 0.3954, 0.3669, 0.555], ["La", 0.3958, 0.2864, 0.6644], ["La", 0.5059, 0.7368, 0.4581], ["La", 0.0602, 0.3738, 0.6696], ["La", 0.2547, 0.2433, 0.9455], ["La", 0.7354, 0.0196, 0.6304], ["O", 0.5425, 0.0293, 0.6074], ["O", 0.0841, 0.248, 0.6188], ["O", 0.5423, 0.3752, 0.6221], ["Tm", 0.6235, 0.7109, 0.6619], ["O", 0.8759, 0.9131, 0.4459], ["O", 0.0449, 0.8198, 0.8097], ["La", 0.3696, 0.9361, 0.8264], ["La", 0.3734, 0.4374, 0.491], ["O", 0.1745, 0.976, 0.7173], ["La", 0.1086, 0.0463, 0.6507], ["O", 0.047, 0.1857, 0.7021], ["O", 0.8565, 0.1082, 0.8652], ["O", 0.7611, 0.4951, 0.8021], ["O", 0.8489, 0.0231, 0.7797], ["La", 0.4563, 0.2237, 0.8544], ["La", 0.7154, 0.3867, 0.6601], ["La", 0.2875, 0.0223, 0.4825], ["O", 0.4912, 0.9541, 0.4651], ["O", 0.883, 0.3786, 0.7096], ["O", 0.192, 0.6584, 0.7018], ["O", 0.4659, 0.7195, 0.6943], ["Tm", 0.8879, 0.2041, 0.7405], ["O", 0.0843, 0.0657, 0.455], ["O", 0.5415, 0.8026, 0.8214], ["O", 0.2232, 0.0742, 0.8062], ["La", 0.8465, 0.5691, 0.7437], ["O", 0.2884, 0.7834, 0.86], ["La", 0.3826, 0.9256, 0.701], ["O", 0.7481, 0.8469, 0.8765], ["O", 0.3931, 0.3678, 0.4267], ["O", 0.0131, 0.2408, 0.7907], ["La", 0.8306, 0.3045, 0.838], ["O", 0.9349, 0.0503, 0.6085], ["La", 0.7581, 0.4321, 0.4763], ["O", 0.9463, 0.7322, 0.7179], ["La", 0.943, 0.0368, 0.9293], ["La", 0.2513, 0.7219, 0.5257], ["La", 0.807, 0.8916, 0.73], ["O", 0.8447, 0.2455, 0.4568], ["O", 0.2469, 0.3556, 0.7084], ["O", 0.3697, 0.7702, 0.5838], ["O", 0.7061, 0.7441, 0.4728], ["O", 0.7342, 0.2228, 0.6171], ["O", 0.3965, 0.381, 0.8143], ["La", 0.6907, 0.9992, 0.8394], ["La", 0.9051, 0.2352, 0.578], ["O", 0.0957, 0.6283, 0.9738], ["La", 0.5961, 0.1313, 0.7385], ["O", 0.7865, 0.5277, 0.532], ["O", 0.3073, 0.1502, 0.6191], ["O", 0.876, 0.6349, 0.8937], ["O", 0.2023, 0.9294, 0.5413], ["La", 0.3905, 0.6161, 0.8398], ["O", 0.9301, 0.4791, 0.6232], ["O", 0.4798, 0.5858, 0.772], ["O", 0.63, 0.604, 0.9797], ["O", 0.7537, 0.9693, 0.9527], ["O", 0.0547, 0.9475, 0.8836], ["O", 0.9932, 0.3832, 0.8692], ["O", 0.9442, 0.1101, 0.5234], ["O", 0.5922, 0.9198, 0.7263], ["O", 0.1135, 0.1121, 0.9853], ["La", 0.9924, 0.5249, 0.5495], ["O", 0.5598, 0.5165, 0.4552], ["O", 0.3005, 0.8081, 0.4625], ["O", 0.2051, 0.4367, 0.9476], ["O", 0.5118, 0.0311, 0.8767], ["O", 0.4365, 0.6298, 0.5161], ["O", 0.1923, 0.5606, 0.8422], ["O", 0.5345, 0.7919, 0.9503], ["La", 0.7224, 0.6699, 0.8414], ["O", 0.3959, 0.129, 0.7121], ["La", 0.9814, 0.4653, 0.9309], ["La", 0.758, 0.0637, 0.4949], ["La", 0.7676, 0.7614, 0.9386], ["Tm", 0.026, 0.2363, 0.4806], ["O", 0.4647, 0.2963, 0.9538], ["La", 0.5117, 0.9847, 0.9419], ["La", 0.5788, 0.4067, 0.7804], ["O", 0.7732, 0.9285, 0.5503], ["O", 0.9558, 0.831, 0.957], ["Tm", 0.5384, 0.762, 0.7606], ["O", 0.6468, 0.1222, 0.4355], ["O", 0.9661, 0.4542, 0.4763], ["O", 0.0939, 0.672, 0.4431], ["O", 0.2659, 0.2516, 0.8798], ["La", 0.2317, 0.2424, 0.5638], ["La", 0.5539, 0.2195, 0.572], ["O", 0.7873, 0.4474, 0.9556], ["La", 0.0898, 0.7456, 0.8708], ["O", 0.3484, 0.8292, 0.7637], ["O", 0.2326, 0.2452, 0.4748], ["Tm", 0.37, 0.9708, 0.5882]]}, "structure_after_r2scan": {"lattice_angstrom": [[11.347, 0.0, 0.0], [0.0, 11.347, 0.0], [0.0, 0.0, 33.788]], "sites_fractional": [["Al", 0.9968, 0.9869, 0.4217], ["Ga", 0.2682, 0.2653, 0.4199], ["Al", 0.1095, 0.524, 0.4535], ["Ga", 0.2231, 0.7464, 0.4184], ["Al", 0.5404, 0.0226, 0.421], ["Ga", 0.7543, 0.2248, 0.4118], ["Al", 0.4982, 0.4665, 0.4073], ["Ga", 0.7948, 0.7815, 0.4222], ["As", 0.1231, 0.3869, 0.3863], ["As", 0.3784, 0.1163, 0.3815], ["As", 0.1224, 0.878, 0.3752], ["As", 0.376, 0.628, 0.3782], ["As", 0.6455, 0.367, 0.3707], ["As", 0.8916, 0.1161, 0.3737], ["As", 0.6346, 0.8738, 0.3786], ["As", 0.8893, 0.6202, 0.384], ["Al", 0.0079, 0.2594, 0.3376], ["Ga", 0.2521, 0.001, 0.3361], ["Al", 0.9966, 0.7448, 0.3371], ["Ga", 0.2465, 0.4971, 0.3376], ["Al", 0.4986, 0.2452, 0.3362], ["Ga", 0.7533, 0.0005, 0.3345], ["Al", 0.5032, 0.7531, 0.3362], ["Ga", 0.7634, 0.5163, 0.3358], ["As", 0.1246, 0.125, 0.2939], ["As", 0.3754, 0.375, 0.2939], ["As", 0.1246, 0.625, 0.2939], ["As", 0.3754, 0.875, 0.2939], ["As", 0.6246, 0.125, 0.2939], ["As", 0.8754, 0.375, 0.2939], ["As", 0.6246, 0.625, 0.2939], ["As", 0.8754, 0.875, 0.2939], ["Al", 0.0, 0.0, 0.2519], ["Ga", 0.25, 0.25, 0.2519], ["Al", 0.0, 0.5, 0.2519], ["Ga", 0.25, 0.75, 0.2519], ["Al", 0.5, 0.0, 0.2519], ["Ga", 0.75, 0.25, 0.2519], ["Al", 0.5, 0.5, 0.2519], ["Ga", 0.75, 0.75, 0.2519], ["As", 0.1246, 0.375, 0.2099], ["As", 0.3754, 0.125, 0.2099], ["As", 0.1246, 0.875, 0.2099], ["As", 0.3754, 0.625, 0.2099], ["As", 0.6246, 0.375, 0.2099], ["As", 0.8754, 0.125, 0.2099], ["As", 0.6246, 0.875, 0.2099], ["As", 0.8754, 0.625, 0.2099], ["Al", 0.0, 0.25, 0.1679], ["Ga", 0.25, 0.0, 0.1679], ["Al", 0.0, 0.75, 0.1679], ["Ga", 0.25, 0.5, 0.1679], ["Al", 0.5, 0.25, 0.1679], ["Ga", 0.75, 0.0, 0.1679], ["Al", 0.5, 0.75, 0.1679], ["Ga", 0.75, 0.5, 0.1679], ["As", 0.1246, 0.125, 0.1259], ["As", 0.3754, 0.375, 0.1259], ["As", 0.1246, 0.625, 0.1259], ["As", 0.3754, 0.875, 0.1259], ["As", 0.6246, 0.125, 0.1259], ["As", 0.8754, 0.375, 0.1259], ["As", 0.6246, 0.625, 0.1259], ["As", 0.8754, 0.875, 0.1259], ["Al", 0.9999, 0.9979, 0.0833], ["Ga", 0.2447, 0.2575, 0.085], ["Al", 0.9965, 0.5029, 0.0836], ["Ga", 0.2542, 0.7466, 0.083], ["Al", 0.4952, 0.003, 0.0837], ["Ga", 0.7467, 0.2523, 0.0848], ["Al", 0.4933, 0.5017, 0.0821], ["Ga", 0.7488, 0.752, 0.0846], ["As", 0.1163, 0.3767, 0.041], ["As", 0.3715, 0.1386, 0.0437], ["As", 0.1281, 0.8702, 0.0421], ["As", 0.3671, 0.6201, 0.0351], ["As", 0.6194, 0.3726, 0.0421], ["As", 0.8681, 0.1241, 0.0428], ["As", 0.6137, 0.8666, 0.0428], ["As", 0.8799, 0.6364, 0.0411], ["Al", 0.0109, 0.2259, 0.0017], ["Ga", 0.2338, 0.018, 0.005], ["Al", 0.02, 0.7473, 0.9954], ["Ga", 0.2083, 0.5224, 0.9941], ["Al", 0.511, 0.2387, 0.9971], ["Ga", 0.7191, 0.019, 0.0057], ["Al", 0.5266, 0.7148, 0.9964], ["Ga", 0.7428, 0.5091, 0.0065], ["O", 0.7178, 0.7288, 0.7692], ["O", 0.9883, 0.2676, 0.9528], ["O", 0.4975, 0.1274, 0.8061], ["O", 0.6226, 0.6408, 0.6059], ["O", 0.1424, 0.6385, 0.571], ["O", 0.7529, 0.8341, 0.6629], ["O", 0.7219, 0.2579, 0.7792], ["La", 0.906, 0.6936, 0.6446], ["La", 0.1584, 0.3685, 0.8358], ["O", 0.5402, 0.3417, 0.7166], ["La", 0.6006, 0.4473, 0.926], ["O", 0.2726, 0.9173, 0.6414], ["La", 0.4493, 0.5411, 0.5924], ["O", 0.6342, 0.3275, 0.8699], ["O", 0.3792, 0.0998, 0.5403], ["O", 0.0459, 0.3182, 0.5391], ["La", 0.1256, 0.8057, 0.7533], ["O", 0.8906, 0.709, 0.5742], ["O", 0.5633, 0.5802, 0.8769], ["La", 0.0025, 0.0274, 0.8262], ["La", 0.7102, 0.7084, 0.5434], ["La", 0.338, 0.5517, 0.7156], ["La", 0.2146, 0.718, 0.631], ["La", 0.9756, 0.901, 0.5589], ["O", 0.7552, 0.1034, 0.7035], ["O", 0.3266, 0.5211, 0.6466], ["O", 0.2276, 0.5232, 0.4877], ["La", 0.1909, 0.1604, 0.7471], ["O", 0.6016, 0.1204, 0.9883], ["O", 0.311, 0.0307, 0.9571], ["O", 0.0398, 0.838, 0.6284], ["O", 0.7018, 0.1872, 0.539], ["O", 0.7246, 0.581, 0.6878], ["O", 0.3908, 0.3655, 0.5568], ["La", 0.3784, 0.2853, 0.6668], ["La", 0.5134, 0.7358, 0.4558], ["La", 0.0482, 0.3652, 0.6704], ["La", 0.2361, 0.2407, 0.9458], ["La", 0.728, 0.0281, 0.6374], ["O", 0.538, 0.0204, 0.6106], ["O", 0.0771, 0.2384, 0.6194], ["O", 0.5283, 0.3699, 0.6272], ["Tm", 0.6161, 0.7097, 0.6628], ["O", 0.8794, 0.9081, 0.4429], ["O", 0.0152, 0.8147, 0.8118], ["La", 0.3595, 0.9413, 0.829], ["La", 0.4004, 0.432, 0.4912], ["O", 0.1644, 0.9719, 0.7152], ["La", 0.0974, 0.0398, 0.6497], ["O", 0.0305, 0.1758, 0.7032], ["O", 0.8443, 0.1123, 0.869], ["O", 0.7535, 0.4972, 0.8049], ["O", 0.8355, 0.0264, 0.7818], ["La", 0.4497, 0.2311, 0.8646], ["La", 0.696, 0.3771, 0.668], ["La", 0.2875, 0.0216, 0.4824], ["O", 0.5011, 0.9516, 0.4647], ["O", 0.8737, 0.3782, 0.7125], ["O", 0.1919, 0.6754, 0.7037], ["O", 0.4627, 0.7176, 0.6978], ["Tm", 0.8758, 0.2037, 0.7435], ["O", 0.0843, 0.0706, 0.4527], ["O", 0.5343, 0.8124, 0.8238], ["O", 0.1948, 0.036, 0.8003], ["La", 0.8381, 0.5695, 0.7456], ["O", 0.2748, 0.7882, 0.8608], ["La", 0.3698, 0.9202, 0.7012], ["O", 0.7443, 0.851, 0.8778], ["O", 0.3954, 0.3678, 0.4258], ["O", 0.0089, 0.2383, 0.7924], ["La", 0.8251, 0.3082, 0.8407], ["O", 0.9172, 0.0399, 0.6068], ["La", 0.7858, 0.4829, 0.4622], ["O", 0.9371, 0.7345, 0.7206], ["La", 0.9339, 0.0377, 0.9321], ["La", 0.2635, 0.7181, 0.5239], ["La", 0.7945, 0.89, 0.7339], ["O", 0.8359, 0.2708, 0.4575], ["O", 0.23, 0.3573, 0.7108], ["O", 0.3673, 0.762, 0.5863], ["O", 0.7192, 0.7179, 0.4675], ["O", 0.7321, 0.2295, 0.6221], ["O", 0.385, 0.3933, 0.8263], ["La", 0.6793, 0.0031, 0.8433], ["La", 0.8894, 0.2217, 0.5745], ["O", 0.0935, 0.6273, 0.9753], ["La", 0.5765, 0.1342, 0.7436], ["O", 0.7893, 0.5226, 0.526], ["O", 0.3103, 0.1504, 0.6181], ["O", 0.8729, 0.638, 0.895], ["O", 0.2043, 0.9239, 0.5405], ["La", 0.3782, 0.62, 0.8431], ["O", 0.9527, 0.4964, 0.6256], ["O", 0.4667, 0.5837, 0.776], ["O", 0.6318, 0.6097, 0.9823], ["O", 0.7472, 0.9682, 0.9542], ["O", 0.0419, 0.947, 0.8867], ["O", 0.9895, 0.3869, 0.8709], ["O", 0.942, 0.1033, 0.5204], ["O", 0.5786, 0.9245, 0.7314], ["O", 0.1059, 0.11, 0.9884], ["La", 0.9856, 0.5214, 0.5533], ["O", 0.5628, 0.5202, 0.4505], ["O", 0.3067, 0.81, 0.461], ["O", 0.2092, 0.4403, 0.9472], ["O", 0.5046, 0.0326, 0.88], ["O", 0.4574, 0.6318, 0.5166], ["O", 0.1781, 0.5665, 0.8411], ["O", 0.5218, 0.788, 0.952], ["La", 0.7158, 0.675, 0.8423], ["O", 0.3813, 0.1247, 0.7132], ["La", 0.9785, 0.4699, 0.9324], ["La", 0.7559, 0.0499, 0.4927], ["La", 0.7637, 0.7612, 0.9399], ["Tm", 0.0215, 0.2412, 0.4799], ["O", 0.4593, 0.2905, 0.9508], ["La", 0.5014, 0.9806, 0.9448], ["La", 0.5662, 0.4066, 0.789], ["O", 0.7767, 0.9002, 0.5391], ["O", 0.9496, 0.8286, 0.9594], ["Tm", 0.5264, 0.7622, 0.7632], ["O", 0.6438, 0.1269, 0.4347], ["O", 0.9898, 0.456, 0.4753], ["O", 0.1011, 0.6714, 0.4425], ["O", 0.2468, 0.2354, 0.8796], ["La", 0.2268, 0.2398, 0.5628], ["La", 0.543, 0.209, 0.5766], ["O", 0.7853, 0.4512, 0.9566], ["La", 0.0742, 0.7441, 0.8719], ["O", 0.3402, 0.8302, 0.766], ["O", 0.2346, 0.2437, 0.4754], ["Tm", 0.3654, 0.9642, 0.5884]]}, "definitions": "The barrier for holes is the channel's valence edge less the insulator's, and that for electrons is the insulator's conduction edge less the channel's. By our own rule, the glass's valence edge passes over one filled level for every 20 anions, which in oxides usually puts it 0.2 to 0.7 eV under the highest, and with nitrogen can put it further. Its conduction edge passes over up to as many empty levels that are spread over fewer than ten atoms.", "run_times": ["r²SCAN and HSE06 on the channel's crystal in our DFT code (8 atoms): 41 s on 16 vCPUs (AMD EPYC).", "melt, quench and vibrations of the glass with PET-MAD, 6 runs (95 atoms): 990 to 1,668 s each on 4 vCPUs (AMD EPYC, Intel Xeon).", "r²SCAN relaxation of the glass in our DFT code, 6 runs (95 atoms): 172 to 1,456 s each on 16 vCPUs (AMD EPYC, Intel Xeon).", "levels of the glass in our DFT code, once with HSE06 and twice with dielectric-dependent PBE0, 6 runs (95 atoms): 275 to 495 s each on 16 vCPUs (AMD EPYC, Intel Xeon).", "melt and quench of the insulator on the channel with PET-MAD, 10 runs (220 atoms): 492 to 1,166 s each on 16 vCPUs (AMD EPYC, Intel Xeon).", "r²SCAN relaxation of the stack in our DFT code, 10 runs (220 atoms): 289 to 1,068 s each on 16 vCPUs (AMD EPYC, Intel Xeon)."]}